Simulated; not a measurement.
{"material": "amorphous SiO₂/largely crystalline HfO₂ with an oxide layer of 50% Ho and 50% Lu", "family": "dipole layers between amorphous silica and largely crystalline hafnia", "design": {"dopant": "Lu", "codopant": "Ho", "share": 50}, "added_cations_1e14_per_cm2": {"Ho": 3.63, "Lu": 3.63}, "method": "Learned potentials made this structure. NEP89 quenched the two films, and PET-MAD relaxed them, and then, with every mass set to 25 u, melted the middle of the stack at 5000 K, held it at 3200 K for 4.5 ps, cooled it to 1400 K in 9 ps and then to 100 K, and relaxed it. r²SCAN in our DFT code at 500 eV (PAW, Γ point, dipole correction) then relaxed it for up to 12 steps, towards 0.12 eV/Å. Atoms tagged 0 stayed where the potentials put them, and those tagged 2 moved as one body. The undoped stacks' and crystalline oxides' values were calculated beforehand in our DFT code, with the same PAW files. A threshold shift is the vacuum step of a blank, which is the same stack with a layer of HfO₂, less this stack's. The learned potential is poor for open 4f shells, so it melted Y in place of Ho, and only the DFT relaxation tells the two apart. There Ho is trivalent, with its 4f electrons held in the core, so their levels are left out of the gap.", "check_against_measurements": "This method missed its check: for six elements, differences between mean shifts were 0.32 V off, where 0.25 was allowed and predicting no change gives 0.44. That supports a large change's direction, and not its size. The other quantities are unchecked. No measured shift was compared for Ho. No measured shift was compared for Lu.", "limits": "There is no silicon channel, gate metal or fixed charge, and the layer was put at the interface by hand. The potentials have no explicit long-range electrostatics. PET-MAD's energies favour large dipoles more than r²SCAN's do, so it probably exaggerates differences between layers. The slab's free faces can set its gap. The melt's height is fixed by an assumed volume for each oxide, which the added thickness mostly repeats.", "note": "This is one small glass. Its step scatters from glass to glass by 0.6 to 1.2 V, depending on the layer, so only the mean of many is a prediction. A state's shares are as our DFT code divides it among the atoms, and another division would give other shares.", "caution": "Some of these results are doubtful; see the notes after them.", "zero_of_the_shifts": "The blank only adds HfO₂ to HfO₂, which should shift nothing, yet its vacuum step lies 0.26 ± 0.05 V from that of the stack with no layer, for an unknown cause. So the zero of these shifts is unsure by about that much, and those from the blank were mostly more negative than the measured ones. This layer's mean shift is negative from the blank and positive from the stack with no layer, so the calculation doesn't show which way it moves a threshold.", "threshold_shift_of_all_cells_V": {"mean": -0.219, "standard_error": 0.072, "cells": 128, "mean_from_the_stack_with_no_layer": 0.046}, "r2SCAN": {"vacuum_step_hafnia_less_silica_eV": -1.756, "slab_gap_eV": 3.609, "highest_filled_state_shares": {"O": 0.92, "Si": 0.0, "Hf": 0.01, "Ho": 0.02, "Lu": 0.05}, "lowest_empty_state_shares": {"O": 0.39, "Si": 0.0, "Hf": 0.61, "Ho": 0.0, "Lu": 0.0}, "threshold_shift_V": 0.295, "largest_force_left_eV_per_angstrom": 0.118, "dopants": {"Ho": {"effective_coordination_number": 5.08, "oxygen_bond_angstrom": 2.248, "share_of_its_oxygens_on_Si": 0.39, "share_of_its_oxygens_on_Hf": 0.5}, "Lu": {"effective_coordination_number": 5.42, "oxygen_bond_angstrom": 2.219, "share_of_its_oxygens_on_Si": 0.24, "share_of_its_oxygens_on_Hf": 0.71}}, "Si_O_Si_bridges": 45, "oxygens_on_one_Si": 6, "O_O_bonds": 0}, "structure_from_the_learned_potentials": {"cell_angstrom": [10.5, 10.5, 29.0], "elements": "O Si O O O O O O O O O O O Si Si Si O O Si Si O O O O Si Si O Si Si O Si O Si O O O O Si O Si Si O O O Si O O O O O Si O O O O O O O Si O Si O Si O O Si Si Si Si O O O Hf O O Hf Hf O O O O O O O O O O O O Hf O O O Hf O Hf O O O O O O Hf O Hf O O Hf Hf Hf O O Hf O O O Hf Hf O O O O Hf O Hf Hf O Hf O Hf O Hf O O Hf Hf O O O Hf O O O Hf O O Ho O Ho O Lu Lu O O Ho Lu Ho O O O Lu O O O", "tags": "01100111000100001100110111110001100100111000001010010110000111100011001111121122222111212221111211212221112211212222112211212122112221122211121211111111111111111111", "positions_angstrom": [[9.02, 7.674, 6.036], [8.888, 8.126, 11.787], [3.35, 6.876, 10.613], [6.569, 7.898, 8.646], [5.704, 0.952, 7.688], [2.098, 0.664, 12.976], [9.283, 9.674, 11.979], [2.594, 1.967, 9.156], [7.184, 9.766, 6.098], [5.627, 4.313, 5.47], [6.888, 3.154, 7.355], [0.976, 2.817, 11.004], [9.786, 10.264, 5.996], [10.114, 6.482, 6.374], [3.222, 9.884, 6.316], [6.782, 3.162, 5.727], [9.891, 7.181, 12.714], [2.166, 7.215, 12.946], [4.653, 4.762, 6.736], [9.652, 3.538, 6.011], [6.01, 6.2, 10.515], [0.907, 6.277, 10.852], [3.261, 10.345, 7.868], [5.645, 2.618, 9.764], [6.324, 6.479, 12.089], [2.136, 6.225, 9.749], [2.116, 10.23, 10.387], [0.856, 6.341, 12.502], [9.175, 4.836, 8.633], [6.327, 1.685, 5.236], [5.993, 0.391, 6.164], [7.394, 10.029, 10.276], [3.007, 0.061, 11.783], [0.166, 2.249, 5.869], [3.303, 5.57, 6.311], [9.425, 3.234, 12.462], [5.41, 5.811, 7.702], [2.508, 6.942, 6.728], [5.678, 3.133, 12.386], [4.836, 2.535, 11.215], [7.792, 8.769, 9.327], [2.224, 7.022, 8.321], [3.272, 8.268, 6.236], [9.987, 6.098, 7.966], [8.67, 9.215, 6.527], [1.891, 0.118, 5.695], [8.741, 7.759, 10.228], [4.352, 3.371, 7.572], [9.186, 1.484, 10.515], [10.084, 5.055, 5.564], [0.534, 0.724, 6.398], [9.591, 4.212, 10.038], [1.067, 7.062, 6.017], [4.258, 1.017, 11.383], [7.129, 5.459, 13.023], [8.748, 9.251, 8.148], [8.274, 3.358, 5.155], [9.363, 3.619, 7.594], [5.638, 2.512, 8.161], [3.478, 3.469, 11.134], [8.286, 0.39, 11.399], [4.889, 6.926, 12.735], [9.817, 2.914, 10.943], [4.597, 10.316, 5.596], [0.81, 0.624, 8.028], [6.348, 6.304, 8.902], [2.291, 3.232, 10.081], [3.524, 7.542, 12.099], [2.168, 0.381, 8.918], [7.698, 5.417, 8.897], [7.57, 1.101, 12.603], [2.135, 4.648, 9.306], [9.136, 0.024, 15.878], [8.556, 3.553, 18.215], [0.18, 3.89, 19.984], [1.954, 0.759, 23.412], [1.868, 10.256, 19.673], [0.177, 8.971, 20.16], [3.702, 7.158, 23.844], [3.702, 9.964, 23.785], [7.201, 9.966, 23.792], [7.204, 1.908, 23.843], [3.703, 4.715, 23.79], [6.979, 5.996, 19.597], [7.175, 8.781, 20.127], [7.204, 3.538, 20.294], [8.943, 4.762, 21.836], [5.35, 0.697, 17.908], [8.952, 7.483, 22.029], [8.952, 0.761, 23.415], [5.451, 10.01, 21.831], [2.465, 6.666, 16.644], [7.376, 6.543, 16.589], [5.382, 10.0, 19.639], [0.223, 1.041, 19.841], [1.953, 6.009, 23.417], [8.841, 8.941, 18.016], [3.66, 0.756, 19.845], [8.942, 10.01, 21.831], [0.037, 3.796, 16.653], [7.201, 4.717, 23.798], [5.452, 4.761, 21.836], [5.454, 0.76, 23.416], [7.813, 9.085, 15.196], [5.496, 4.591, 19.722], [3.862, 10.114, 15.471], [3.703, 1.906, 23.843], [0.204, 3.346, 22.317], [0.313, 2.509, 18.24], [3.349, 7.534, 18.208], [1.95, 4.757, 21.834], [2.106, 3.742, 18.16], [3.705, 8.595, 22.314], [1.954, 2.231, 22.025], [5.453, 7.482, 22.031], [1.95, 10.006, 21.83], [7.401, 7.536, 18.354], [9.088, 10.232, 19.636], [0.201, 9.965, 23.782], [0.204, 7.158, 23.843], [0.271, 9.381, 16.05], [3.745, 8.723, 20.112], [0.204, 8.594, 22.313], [2.057, 9.066, 18.074], [7.203, 3.351, 22.32], [8.749, 4.816, 19.797], [7.204, 7.159, 23.845], [3.704, 3.346, 22.316], [1.574, 6.674, 19.076], [8.843, 4.908, 16.643], [0.205, 1.906, 23.842], [8.952, 6.012, 23.42], [5.455, 2.233, 22.031], [5.614, 3.355, 18.128], [7.143, 1.936, 17.951], [5.454, 6.01, 23.421], [8.953, 2.234, 22.029], [0.202, 4.716, 23.788], [7.252, 1.099, 16.146], [2.146, 4.942, 19.719], [3.748, 3.534, 20.211], [1.953, 7.48, 22.027], [7.911, 4.062, 15.236], [7.202, 8.6, 22.317], [4.031, 5.89, 19.204], [7.376, 7.809, 12.394], [8.176, 7.024, 14.56], [7.261, 0.765, 19.576], [5.782, 9.91, 16.071], [10.255, 1.193, 14.774], [0.318, 7.73, 17.466], [7.47, 3.164, 13.366], [1.807, 1.194, 17.766], [5.476, 8.467, 17.985], [0.926, 2.568, 13.422], [3.71, 2.204, 18.321], [1.924, 0.365, 15.506], [9.278, 1.061, 17.761], [2.151, 2.898, 15.106], [10.056, 6.328, 15.778], [1.555, 4.914, 15.644], [3.689, 9.133, 12.123], [9.251, 6.253, 18.475], [0.926, 5.03, 13.445]]}, "structure_after_r2SCAN": {"cell_angstrom": [10.5, 10.5, 29.0], "elements": "O Si O O O O O O O O O O O Si Si Si O O Si Si O O O O Si Si O Si Si O Si O Si O O O O Si O Si Si O O O Si O O O O O Si O O O O O O O Si O Si O Si O O Si Si Si Si O O O Hf O O Hf Hf O O O O O O O O O O O O Hf O O O Hf O Hf O O O O O O Hf O Hf O O Hf Hf Hf O O Hf O O O Hf Hf O O O O Hf O Hf Hf O Hf O Hf O Hf O O Hf Hf O O O Hf O O O Hf O O Ho O Ho O Lu Lu O O Ho Lu Ho O O O Lu O O O", "tags": "01100111000100001100110111110001100100111000001010010110000111100011001111121122222111212221111211212221112211212222112211212122112221122211121211111111111111111111", "positions_angstrom": [[9.02, 7.674, 6.036], [8.916, 8.07, 11.739], [3.392, 6.745, 10.589], [6.569, 7.898, 8.646], [5.704, 0.952, 7.688], [2.15, 0.52, 12.896], [9.294, 9.621, 11.937], [2.638, 1.944, 9.124], [7.184, 9.766, 6.098], [5.627, 4.313, 5.47], [6.888, 3.154, 7.355], [0.96, 2.729, 10.906], [9.786, 10.264, 5.996], [10.114, 6.482, 6.374], [3.222, 9.884, 6.316], [6.782, 3.162, 5.727], [9.937, 7.108, 12.642], [2.189, 7.166, 12.888], [4.653, 4.762, 6.736], [9.652, 3.538, 6.011], [5.996, 6.164, 10.497], [0.917, 6.252, 10.78], [3.261, 10.345, 7.868], [5.642, 2.625, 9.766], [6.344, 6.408, 12.059], [2.156, 6.175, 9.708], [2.11, 10.176, 10.352], [0.902, 6.268, 12.424], [9.175, 4.836, 8.633], [6.327, 1.685, 5.236], [5.993, 0.391, 6.164], [7.366, 9.978, 10.267], [3.064, -0.045, 11.698], [0.166, 2.249, 5.869], [3.303, 5.57, 6.311], [9.458, 3.13, 12.42], [5.41, 5.811, 7.702], [2.508, 6.942, 6.728], [5.607, 3.053, 12.408], [4.807, 2.484, 11.194], [7.797, 8.744, 9.312], [2.224, 7.022, 8.321], [3.272, 8.268, 6.236], [9.987, 6.098, 7.966], [8.67, 9.215, 6.527], [1.891, 0.118, 5.695], [8.763, 7.725, 10.181], [4.352, 3.371, 7.572], [9.153, 1.432, 10.458], [10.084, 5.055, 5.564], [0.534, 0.724, 6.398], [9.567, 4.183, 10.035], [1.067, 7.062, 6.017], [4.278, 0.946, 11.299], [7.168, 5.355, 12.94], [8.748, 9.251, 8.148], [8.274, 3.358, 5.155], [9.363, 3.619, 7.594], [5.638, 2.512, 8.161], [3.44, 3.407, 11.134], [8.283, 0.328, 11.355], [4.915, 6.83, 12.735], [9.809, 2.852, 10.887], [4.597, 10.316, 5.596], [0.81, 0.624, 8.028], [6.348, 6.304, 8.902], [2.288, 3.196, 10.04], [3.567, 7.444, 12.054], [2.168, 0.381, 8.918], [7.698, 5.417, 8.897], [7.552, 1.011, 12.562], [2.139, 4.603, 9.254], [9.313, -0.198, 15.624], [8.807, 3.316, 17.928], [0.414, 3.642, 19.645], [2.175, 0.479, 23.075], [2.089, 10.014, 19.343], [0.396, 8.71, 19.799], [3.924, 6.878, 23.507], [3.924, 9.685, 23.448], [7.423, 9.687, 23.455], [7.426, 1.628, 23.506], [3.925, 4.435, 23.453], [7.189, 5.734, 19.289], [7.378, 8.516, 19.823], [7.413, 3.265, 19.954], [9.165, 4.482, 21.499], [5.584, 0.474, 17.618], [9.174, 7.203, 21.692], [9.174, 0.481, 23.078], [5.673, 9.73, 21.494], [2.792, 6.441, 16.31], [7.542, 6.299, 16.357], [5.596, 9.754, 19.318], [0.444, 0.802, 19.543], [2.175, 5.73, 23.08], [9.046, 8.724, 17.709], [3.876, 0.503, 19.519], [9.164, 9.731, 21.494], [0.243, 3.571, 16.332], [7.423, 4.438, 23.461], [5.674, 4.482, 21.498], [5.676, 0.48, 23.079], [7.976, 8.86, 14.972], [5.705, 4.339, 19.389], [4.059, 10.012, 15.208], [3.925, 1.626, 23.505], [0.426, 3.066, 21.98], [0.519, 2.291, 17.922], [3.596, 7.296, 17.882], [2.172, 4.477, 21.497], [2.333, 3.54, 17.788], [3.927, 8.316, 21.977], [2.176, 1.951, 21.688], [5.675, 7.203, 21.694], [2.172, 9.726, 21.492], [7.609, 7.312, 18.082], [9.313, 10.011, 19.326], [0.423, 9.685, 23.445], [0.426, 6.878, 23.505], [0.472, 9.2, 15.779], [3.969, 8.463, 19.798], [0.425, 8.315, 21.976], [2.306, 8.834, 17.745], [7.425, 3.071, 21.982], [8.955, 4.576, 19.491], [7.426, 6.879, 23.508], [3.926, 3.067, 21.979], [1.805, 6.425, 18.727], [9.09, 4.716, 16.405], [0.427, 1.626, 23.504], [9.174, 5.732, 23.083], [5.677, 1.953, 21.694], [5.824, 3.134, 17.783], [7.361, 1.724, 17.674], [5.676, 5.731, 23.083], [9.175, 1.955, 21.691], [0.424, 4.436, 23.451], [7.445, 0.91, 15.871], [2.376, 4.699, 19.377], [3.962, 3.266, 19.863], [2.175, 7.2, 21.69], [8.028, 3.882, 15.105], [7.424, 8.32, 21.98], [4.254, 5.648, 18.897], [7.412, 7.715, 12.345], [8.311, 6.816, 14.402], [7.474, 0.503, 19.28], [5.972, 9.744, 15.784], [10.401, 1.046, 14.59], [0.511, 7.557, 17.209], [7.47, 3.064, 13.272], [2.009, 0.964, 17.475], [5.695, 8.26, 17.666], [0.989, 2.412, 13.29], [3.929, 1.953, 17.971], [2.102, 0.18, 15.242], [9.471, 0.842, 17.494], [2.356, 2.701, 14.861], [10.251, 6.17, 15.554], [1.826, 4.698, 15.416], [3.764, 9.029, 11.994], [9.464, 6.047, 18.216], [1.026, 4.903, 13.274]]}, "notes_on_the_results": {"known_limit": "Where our DFT code holds a lanthanide's 4f shell in the core, it uses pslibrary's PAW files with an added f projector. That projector was set by agreement with VASP, so a repeat in VASP isn't wholly independent. "}, "run_times": ["melt and quench of 2 cells with the learned potential PET-MAD, 64 runs (164 atoms): 3,390 to 8,119 s each on 4 vCPUs (AMD EPYC).", "r²SCAN relaxation in our DFT code, 128 runs (164 atoms): 139 to 1,400 s each on 16 vCPUs (AMD EPYC, Intel Xeon).", "HSE06 single point in our DFT code, 4 runs (164 atoms): 642 to 1,086 s each on 16 vCPUs (AMD EPYC, Intel Xeon)."]}